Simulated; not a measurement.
{"formula": "U2Pd2In", "space_group": "P4/mbm", "property": "plasma frequency and Fermi velocity", "method": {"name": "r²SCAN", "program": "The DFT code and BoltzTraP2 26.3.1", "known_error": "In our tests on 28 metals, its plasma frequencies missed the measured ones by 13% in the median and were mostly too high, most of all in the magnets Fe and FeSn, at 1.7 and 2.6 times the measured."}, "notes": ["BoltzTraP2 interpolated the bands from 1020 irreducible k-points. The sums over the Fermi surface are at 300 K, without spin–orbit coupling. The plasma frequency is Drude's, unscreened. All electrons are taken to have one mean free path λ, which isn't calculated. Correlations that make electrons heavier are left out.", "In reality an actinide's 5f bands are much changed by spin–orbit coupling and by correlation, which are left out, so these figures are only a rough guide wherever those bands reach the Fermi level.", "These are the figures of the magnetic order that is given, and can change much with that order.", "The remaining notes are on the crystal's structure and ground state.", "A partly filled 5f shell has several states in r²SCAN, and a calculation can end in one that is up to 0.1 eV per atom above the lowest, with another gap and another ranking of the magnetic orders. In our tests, r²SCAN's volumes for metals with moments on uranium ran from 4% too small to 7% too large.", "DFT can miss strong correlation in the 5f bands of uranium, so the real states at the Fermi level may be quite different.", "r²SCAN can give a metal moments that are too large, or that the real one lacks, and can choose the wrong order."], "caution": "The crystal's structure or ground state is in some doubt; see the notes after the results.", "structure": {"cell": {"a": 7.682, "c": 3.864}, "sites": [["U", "4g", 0.1726, 0.6726, 0], ["Pd", "4h", 0.3695, 0.8695, 0.5], ["In", "2b", 0, 0, 0.5]], "relaxed_in": "r²SCAN", "starting_structure": "a calculated one from the Materials Project"}, "values": {"plasma_frequency_eV": 2.64, "rms_fermi_velocity_1e5_m_per_s": 2.46, "resistivity_times_mean_free_path_1e-16_ohm_m2": 19.9, "lowest_plasma_frequency_eV": 2.4, "highest_plasma_frequency_eV": 3.06, "resistivity_times_mean_free_path_along_best_axis_1e-16_ohm_m2": 14.7, "resistivity_times_mean_free_path_along_worst_axis_1e-16_ohm_m2": 24.0}, "ground_state": {"method": "r²SCAN", "program": "dft", "energy_above_hull_meV_per_atom": 38, "magnetic_order": "antiferromagnetic"}, "notes_on_the_results": {"notes": ["The plasma frequency is 2.40 eV in the ab plane and 3.06 along c, with a root mean square of 2.64. On their own k-mesh, these sums have 1.00 states per eV and atom at the Fermi level.", "The resistivity times λ is 24.0 × 10⁻¹⁶ Ω m² in the ab plane and 14.7 along c, with a harmonic mean of 19.9.", "The remaining notes are on the crystal's structure and ground state.", "The ground state's moments on uranium are the spins alone, without the orbital moments that spin–orbit coupling brings. The real moments on uranium, and their order, may be quite different, and in many such metals they vanish."]}, "run_times": {"this_property": ["r²SCAN single point with band energies, 8 runs (10 atoms, 400 k-points, spin-polarised): from 91 s (bands at 72 k-points) to 2.8 min (bands at 510 k-points) on 16 vCPUs (AMD EPYC), summing to 16 min.", "BoltzTraP2, band interpolation and Boltzmann transport, 4 runs (10 atoms, 26 bands): from 7 s (72 irreducible k-points) to 14 s (1,020 irreducible k-points) on 4 vCPUs (AMD EPYC), summing to 37 s.", "Together these used 4.3 vCPU-hours."]}}